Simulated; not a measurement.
{"material": "amorphous SiO₂/largely crystalline HfO₂ with an oxide layer of P, at 10.9×10¹⁴ cations/cm²", "family": "thinner and thicker dipole layers between amorphous silica and largely crystalline hafnia", "design": {"dopant": "P", "codopant": null, "share": 50, "cations": 12}, "added_cations_1e14_per_cm2": {"P": 10.88}, "method": "Learned potentials made this structure. NEP89 quenched the two films, and PET-MAD relaxed them, and then, with every mass set to 25 u, melted the middle of the stack at 5000 K, held it at 3200 K for 4.5 ps, cooled it to 1400 K in 9 ps and then to 100 K, and relaxed it. r²SCAN at 500 eV (PAW, Γ point, dipole correction) then relaxed it for up to 12 steps, towards 0.12 eV/Å. Atoms tagged 0 stayed where the potentials put them, and those tagged 2 moved as one body. The undoped stacks' and crystalline oxides' values were calculated beforehand in the DFT code, with the same PAW files. A threshold shift is the vacuum step of a blank, which is the same stack with a layer of HfO₂, less this stack's. In trials with P alone, at eight cations a cell, no chain of bonds joined the silica to the hafnia in 3 of 16 cells. The shift of such a cell is that of two separate faces with the oxide between them, and not of a bonded gate stack. The blank's layer has as many cations as this one. What HSE06 adds to the blank is taken from a blank with eight. No cell was tested for whether bonds still join the silica to the hafnia.", "check_against_measurements": "At this dose the method failed its check. With La, Al and Y, mean shifts from the blank were 0.37 V off, where predicting no shift gives 0.29, though the three came out in the measured order. From the stack with no layer, which wasn't the check's zero, they were 0.20 V off. The measured values were interpolated or scaled from other doses, and the other elements and quantities are unchecked at this one. No measured shift was compared for P.", "limits": "There is no silicon channel, gate metal or fixed charge, and the layer was put at the interface by hand. The potentials have no explicit long-range electrostatics. PET-MAD's energies favour large dipoles more than r²SCAN's do, so it probably exaggerates differences between layers. The slab's free faces can set its gap. The melt's height is fixed by an assumed volume for each oxide, which the added thickness mostly repeats.", "note": "This is one small glass. Its step scatters from glass to glass by 0.6 to 1.2 V, depending on the layer, so only the mean of many is a prediction. A state's shares are as the DFT code divides it among the atoms, and another division would give other shares.", "zero_of_the_shifts": "The blank only adds HfO₂ to HfO₂, which should shift nothing, yet its vacuum step lies 0.41 ± 0.05 V from that of the stack with no layer, for an unknown cause. So the zero of these shifts is unsure by about that much, and those from the blank were mostly more negative than the measured ones.", "threshold_shift_of_all_cells_V": {"mean": -1.039, "standard_error": 0.156, "cells": 119, "mean_from_the_stack_with_no_layer": -0.634}, "r2SCAN": {"vacuum_step_hafnia_less_silica_eV": -0.234, "slab_gap_eV": 4.113, "highest_filled_state_shares": {"Si": 0.0, "O": 0.94, "Hf": 0.05, "P": 0.0}, "lowest_empty_state_shares": {"Si": 0.23, "O": 0.64, "Hf": 0.1, "P": 0.03}, "threshold_shift_V": -1.081, "largest_force_left_eV_per_angstrom": 0.106, "dopants": {"P": {"effective_coordination_number": 3.8, "oxygen_bond_angstrom": 1.537, "share_of_its_oxygens_on_Si": 0.15, "share_of_its_oxygens_on_Hf": 0.55}}, "Si_O_Si_bridges": 45, "oxygens_on_one_Si": 6, "O_O_bonds": 0}, "structure_from_the_learned_potentials": {"cell_angstrom": [10.5, 10.5, 32.0], "elements": "Si Si Si Si O Si O O O O O O O O Si O Si O O O O Si Si O Si O Si Si O Si O Si O O Si O O Si Si O Si O O O Si O Si O O O O O O O O Si O O O Si O O O O O O Si O O O Si O O O O Hf Hf Hf O O Hf O Hf O Hf O O Hf O O Hf Hf O O Hf Hf O O Hf Hf O O O O Hf O O Hf O Hf O O Hf O O O O O O O Hf O O O O Hf Hf O O O O O Hf Hf O O O O O O O O Hf Hf O O O P O O O P O O O O O O P O O O P O O P P P O O O O P P O O O O O O O P P O P O", "tags": "101101010100101010011001100100000010100100011100110111110010110101011110122222222111122111122121111111221112212121212212111211212211122212122222111111111111111111111111111111111111111111", "positions_angstrom": [[5.656, 10.489, 12.757], [0.029, 0.477, 6.111], [4.119, 2.612, 11.592], [1.649, 1.471, 9.954], [0.359, 4.674, 5.472], [9.481, 2.517, 10.74], [9.82, 3.483, 7.494], [8.725, 1.421, 11.63], [0.684, 6.24, 7.681], [6.989, 10.076, 11.918], [0.181, 1.954, 5.459], [3.672, 9.9, 7.763], [1.968, 8.764, 12.48], [10.15, 7.222, 5.483], [4.571, 4.08, 9.335], [7.643, 7.976, 5.56], [0.908, 7.59, 8.691], [6.54, 6.491, 7.359], [8.519, 3.264, 5.191], [3.656, 9.321, 10.506], [1.341, 0.161, 10.853], [5.299, 6.483, 8.37], [2.772, 0.63, 7.162], [3.804, 4.065, 12.344], [8.524, 10.324, 11.44], [7.267, 3.893, 7.413], [9.726, 9.904, 8.632], [3.08, 5.321, 11.517], [4.418, 3.445, 7.862], [9.18, 8.419, 5.987], [9.658, 9.838, 5.311], [4.358, 3.107, 6.292], [4.987, 6.878, 5.28], [2.139, 1.494, 8.39], [0.013, 4.898, 12.157], [1.559, 10.446, 6.319], [4.628, 9.226, 12.838], [0.732, 6.16, 6.051], [6.57, 6.749, 5.77], [5.098, 7.975, 8.942], [3.713, 6.039, 5.943], [9.44, 8.628, 7.606], [3.912, 6.239, 7.547], [5.102, 2.932, 10.34], [3.696, 8.774, 8.976], [3.665, 6.846, 11.788], [8.556, 4.02, 8.368], [9.779, 0.637, 7.555], [4.814, 1.348, 12.358], [8.279, 7.92, 14.003], [2.232, 6.563, 5.55], [0.157, 2.042, 9.753], [5.635, 5.298, 9.394], [9.821, 9.62, 12.178], [8.41, 3.259, 9.78], [0.913, 9.978, 12.232], [7.074, 5.351, 5.12], [8.817, 5.601, 8.691], [10.31, 3.36, 11.82], [9.993, 3.36, 5.882], [1.491, 5.431, 11.848], [2.688, 2.23, 10.922], [3.708, 4.437, 5.595], [0.707, 9.253, 8.895], [3.584, 1.677, 6.203], [9.546, 6.58, 15.818], [7.146, 3.866, 5.788], [3.233, 4.813, 9.964], [2.495, 7.672, 8.933], [8.708, 10.109, 9.829], [3.49, 8.486, 11.907], [5.812, 2.971, 5.558], [8.86, 2.402, 21.159], [0.653, 6.673, 26.827], [7.657, 6.672, 26.82], [4.156, 0.054, 25.35], [5.905, 2.718, 26.45], [7.656, 0.056, 25.351], [5.906, 4.189, 25.057], [9.408, 6.717, 24.864], [9.405, 2.718, 26.457], [5.443, 9.219, 21.269], [5.952, 5.147, 22.546], [6.274, 3.354, 22.004], [0.89, 9.577, 21.345], [5.907, 6.716, 24.864], [9.406, 4.189, 25.066], [5.204, 6.268, 19.113], [6.003, 6.089, 20.845], [3.706, 1.847, 21.103], [7.538, 9.475, 21.624], [7.656, 5.304, 25.347], [7.652, 3.866, 26.877], [0.601, 5.447, 23.258], [0.656, 5.306, 25.353], [10.349, 5.361, 17.429], [1.012, 0.861, 19.918], [0.253, 0.763, 15.819], [2.884, 1.326, 19.389], [2.574, 1.87, 22.826], [7.266, 0.076, 18.473], [4.85, 0.645, 18.965], [2.402, 1.469, 24.867], [2.405, 9.442, 25.066], [10.362, 2.61, 19.972], [4.026, 0.341, 23.234], [2.246, 5.474, 20.897], [0.654, 0.056, 25.353], [5.908, 1.466, 24.867], [9.565, 1.414, 22.697], [2.402, 6.72, 24.869], [9.876, 4.114, 18.821], [4.156, 5.304, 25.348], [6.798, 2.293, 18.529], [4.157, 6.671, 26.823], [8.139, 8.405, 19.935], [9.405, 9.44, 25.061], [4.156, 3.863, 26.875], [4.069, 5.587, 23.211], [5.906, 9.438, 25.06], [5.538, 1.68, 22.732], [7.533, 0.503, 23.128], [7.826, 5.4, 23.228], [0.655, 1.423, 26.828], [1.916, 3.34, 19.583], [9.431, 6.635, 22.778], [2.406, 2.718, 26.453], [0.862, 0.27, 23.119], [7.654, 9.114, 26.878], [0.652, 9.116, 26.878], [0.706, 7.91, 22.47], [0.733, 2.573, 22.044], [2.284, 6.448, 22.724], [2.404, 7.968, 26.454], [4.156, 9.113, 26.877], [0.656, 3.866, 26.88], [7.436, 1.263, 16.247], [7.656, 1.423, 26.826], [8.087, 8.118, 22.803], [4.155, 1.421, 26.822], [2.406, 4.19, 25.064], [9.405, 1.469, 24.87], [5.906, 7.966, 26.45], [9.405, 7.967, 26.45], [7.922, 7.416, 10.225], [4.169, 7.897, 19.607], [5.891, 2.833, 14.934], [9.011, 6.472, 10.031], [0.882, 2.816, 14.384], [9.461, 10.27, 21.492], [6.584, 0.948, 20.775], [3.379, 1.153, 16.65], [1.622, 5.605, 18.463], [2.811, 0.041, 17.471], [1.193, 0.598, 13.422], [9.585, 3.857, 15.967], [4.904, 0.83, 16.24], [6.942, 5.888, 18.016], [8.299, 7.204, 15.264], [1.257, 4.89, 15.833], [10.457, 7.077, 9.912], [6.263, 0.345, 14.274], [6.234, 0.988, 19.324], [9.278, 1.62, 18.091], [3.32, 2.402, 17.499], [0.229, 4.132, 15.023], [2.383, 4.827, 19.521], [1.132, 1.295, 14.8], [3.37, 8.025, 22.016], [2.956, 9.849, 20.518], [7.054, 6.064, 15.436], [7.54, 7.982, 16.539], [7.882, 1.372, 17.734], [6.574, 6.734, 16.788], [9.285, 5.589, 11.32], [5.138, 7.11, 17.039], [0.161, 8.465, 19.851], [9.447, 6.447, 20.765], [2.704, 1.326, 15.214], [9.488, 6.962, 18.326], [4.095, 2.938, 23.401], [6.06, 1.453, 15.337], [4.043, 8.768, 20.873], [3.882, 4.801, 19.131], [9.414, 7.566, 19.706], [10.276, 4.947, 13.768]]}, "structure_after_r2SCAN": {"cell_angstrom": [10.5, 10.5, 32.0], "elements": "Si Si Si Si O Si O O O O O O O O Si O Si O O O O Si Si O Si O Si Si O Si O Si O O Si O O Si Si O Si O O O Si O Si O O O O O O O O Si O O O Si O O O O O O Si O O O Si O O O O Hf Hf Hf O O Hf O Hf O Hf O O Hf O O Hf Hf O O Hf Hf O O Hf Hf O O O O Hf O O Hf O Hf O O Hf O O O O O O O Hf O O O O Hf Hf O O O O O Hf Hf O O O O O O O O Hf Hf O O O P O O O P O O O O O O P O O O P O O P P P O O O O P P O O O O O O O P P O P O", "tags": "101101010100101010011001100100000010100100011100110111110010110101011110122222222111122111122121111111221112212121212212111211212211122212122222111111111111111111111111111111111111111111", "positions_angstrom": [[5.55, 10.464, 12.761], [0.029, 0.477, 6.111], [4.066, 2.612, 11.594], [1.602, 1.494, 9.944], [0.359, 4.674, 5.472], [9.433, 2.523, 10.737], [9.82, 3.483, 7.494], [8.693, 1.39, 11.586], [0.684, 6.24, 7.681], [6.906, 10.108, 11.926], [0.181, 1.954, 5.459], [3.672, 9.9, 7.763], [1.875, 8.829, 12.47], [10.15, 7.222, 5.483], [4.542, 4.086, 9.336], [7.643, 7.976, 5.56], [0.898, 7.584, 8.691], [6.54, 6.491, 7.359], [8.519, 3.264, 5.191], [3.57, 9.328, 10.489], [1.202, 0.191, 10.82], [5.299, 6.483, 8.37], [2.772, 0.63, 7.162], [3.738, 4.068, 12.331], [8.44, 10.301, 11.416], [7.267, 3.893, 7.413], [9.726, 9.904, 8.632], [3.003, 5.31, 11.503], [4.418, 3.445, 7.862], [9.18, 8.419, 5.987], [9.658, 9.838, 5.311], [4.358, 3.107, 6.292], [4.987, 6.878, 5.28], [2.139, 1.494, 8.39], [-0.076, 4.906, 12.169], [1.559, 10.446, 6.319], [4.538, 9.192, 12.812], [0.732, 6.16, 6.051], [6.57, 6.749, 5.77], [5.08, 7.973, 8.951], [3.713, 6.039, 5.943], [9.44, 8.628, 7.606], [3.912, 6.239, 7.547], [5.051, 2.934, 10.344], [3.674, 8.769, 8.971], [3.533, 6.855, 11.767], [8.556, 4.02, 8.368], [9.779, 0.637, 7.555], [4.737, 1.326, 12.332], [7.771, 8.007, 14.01], [2.232, 6.563, 5.55], [0.143, 2.144, 9.743], [5.617, 5.296, 9.397], [9.715, 9.563, 12.15], [8.364, 3.259, 9.77], [0.786, 10.008, 12.207], [7.074, 5.351, 5.12], [8.817, 5.601, 8.691], [10.176, 3.366, 11.872], [9.993, 3.36, 5.882], [1.41, 5.379, 11.812], [2.639, 2.222, 10.927], [3.708, 4.437, 5.595], [0.704, 9.247, 8.889], [3.584, 1.677, 6.203], [8.987, 6.564, 15.778], [7.146, 3.866, 5.788], [3.197, 4.818, 9.946], [2.484, 7.658, 8.909], [8.67, 10.099, 9.8], [3.381, 8.492, 11.892], [5.812, 2.971, 5.558], [8.275, 2.45, 21.137], [0.022, 6.717, 26.826], [7.025, 6.717, 26.819], [3.525, 0.098, 25.348], [5.274, 2.763, 26.449], [7.024, 0.1, 25.35], [5.274, 4.233, 25.056], [8.777, 6.762, 24.863], [8.774, 2.762, 26.455], [4.838, 9.273, 21.287], [5.319, 5.167, 22.559], [5.652, 3.383, 22.01], [0.268, 9.601, 21.345], [5.276, 6.761, 24.863], [8.775, 4.234, 25.065], [4.641, 6.33, 19.096], [5.368, 6.106, 20.842], [3.117, 1.88, 21.09], [6.947, 9.498, 21.614], [7.025, 5.348, 25.346], [7.02, 3.91, 26.876], [-0.018, 5.477, 23.252], [0.025, 5.35, 25.351], [9.818, 5.391, 17.429], [0.444, 0.904, 19.911], [-0.142, 0.8, 15.682], [2.328, 1.335, 19.396], [1.968, 1.912, 22.832], [6.734, 0.085, 18.527], [4.31, 0.636, 18.995], [1.771, 1.514, 24.866], [1.773, 9.486, 25.065], [9.802, 2.65, 19.981], [3.401, 0.385, 23.218], [1.68, 5.453, 20.925], [0.022, 0.1, 25.352], [5.276, 1.51, 24.866], [8.943, 1.453, 22.687], [1.771, 6.764, 24.868], [9.307, 4.127, 18.764], [3.524, 5.349, 25.347], [6.266, 2.297, 18.547], [3.526, 6.715, 26.822], [7.514, 8.384, 19.924], [8.773, 9.485, 25.06], [3.525, 3.908, 26.874], [3.444, 5.623, 23.217], [5.275, 9.482, 25.059], [4.93, 1.705, 22.74], [6.928, 0.53, 23.126], [7.195, 5.442, 23.22], [0.024, 1.468, 26.826], [1.366, 3.374, 19.518], [8.809, 6.642, 22.777], [1.774, 2.762, 26.452], [0.226, 0.31, 23.105], [7.023, 9.159, 26.876], [0.021, 9.16, 26.877], [0.088, 7.94, 22.464], [0.132, 2.618, 22.028], [1.668, 6.477, 22.734], [1.773, 8.013, 26.453], [3.525, 9.157, 26.876], [0.024, 3.91, 26.879], [6.997, 1.269, 16.303], [7.024, 1.468, 26.825], [7.5, 8.153, 22.784], [3.524, 1.466, 26.821], [1.774, 4.235, 25.063], [8.774, 1.513, 24.869], [5.275, 8.011, 26.449], [8.773, 8.012, 26.449], [7.906, 7.446, 10.162], [3.618, 7.964, 19.582], [5.388, 2.732, 14.938], [8.992, 6.489, 10.014], [0.69, 2.887, 14.413], [8.848, 10.316, 21.458], [6.018, 0.994, 20.801], [2.982, 1.079, 16.672], [1.026, 5.692, 18.526], [2.346, -0.014, 17.458], [0.947, 0.691, 13.346], [9.24, 3.861, 15.842], [4.508, 0.705, 16.261], [6.356, 5.924, 17.963], [7.764, 7.253, 15.253], [0.903, 4.942, 15.946], [10.444, 7.079, 9.911], [5.998, 0.287, 14.327], [5.683, 1.005, 19.353], [8.773, 1.608, 18.146], [2.911, 2.351, 17.482], [-0.03, 4.181, 15.042], [1.816, 4.865, 19.527], [0.829, 1.333, 14.751], [2.774, 8.019, 21.976], [2.36, 9.877, 20.52], [6.476, 6.164, 15.397], [7.034, 8.033, 16.538], [7.375, 1.371, 17.803], [6.015, 6.823, 16.764], [9.226, 5.618, 11.306], [4.597, 7.245, 17.01], [-0.469, 8.498, 19.852], [8.853, 6.454, 20.758], [2.372, 1.26, 15.211], [8.904, 6.964, 18.319], [3.475, 2.976, 23.401], [5.648, 1.377, 15.372], [3.452, 8.802, 20.866], [3.306, 4.88, 19.101], [8.808, 7.572, 19.702], [10.173, 5.039, 13.763]]}, "run_times": ["melt and quench of 2 cells with the learned potential PET-MAD, 64 runs (186 atoms): 3,452 to 8,199 s each on 4 vCPUs (AMD EPYC, Intel Xeon).", "r²SCAN relaxation, 126 runs (186 atoms): 158 to 898 s each on 16 vCPUs (AMD EPYC, Intel Xeon).", "HSE06 single point, 4 runs (186 atoms): 742 to 1,096 s each on 16 vCPUs (AMD EPYC)."]}